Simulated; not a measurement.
{"formula": "AgZn4Al2", "space_group": "R-3m", "property": "orbital make-up of the electronic states", "method": {"name": "r²SCAN, with Löwdin's projections of the states", "program": "our DFT code", "known_error": "In our tests on 61 crystals, our DFT code and VASP agreed within 0.05 eV on a centre and 1 point on a share nine times in ten, but another choice of orbitals often changes a share by 10 to 60% of itself, and typically moves a centre by 0.1 eV, or by 0.3 for an early metal's d and 0.7 for a metal's p."}, "notes": ["Our DFT code projects the states on free atoms' orbitals, made orthogonal by Löwdin's method, and our own script averages over energy, so counts and shares are approximate.", "A shell's centre is the mean energy of the middle 80% of its filled states, over all its element's atoms, and its marks are the means around their 10% and 90% points. Its count includes its share of the bonds, so a formally empty shell has one too.", "In our tests against measurement (in arXiv:1505.05245 and arXiv:2007.11150), r²SCAN put the d states of Zn and Cd 1.6 to 3.2 eV too high.", "Energies are from the Fermi level, and states are counted down to −12 eV, or −17 for Zn 3d and Al 3p. A shell may have gaps between its marks, so its centre is a mean and needn't be a level. Weight in a distant band can pull a mark far out, and the centre too.", "Densities of states are of both spins, and are converged to about 5%, except beside narrow peaks and in dips. Those at the Fermi level are averaged over about 0.1 eV, so beside a steep edge they take in its tail."], "caution": "Some of these results are doubtful; see the notes after them.", "structure": {"cell": {"a": 2.795, "c": 49.478}, "sites": [["Ag", "3a", 0, 0, 0], ["Zn", "6c", 0, 0, 0.1447], ["Zn", "6c", 0, 0, 0.2876], ["Al", "6c", 0, 0, 0.2344]], "relaxed_in": "r²SCAN", "starting_structure": "a calculated one from the Alexandria database"}, "values": {"filled_shells": {"Ag 4d": {"electrons_per_atom": 9.9, "centre_eV": -5.36, "lower_mark_eV": -7.0, "upper_mark_eV": -4.0}, "Zn 3d": {"electrons_per_atom": 10.0, "centre_eV": -7.79, "lower_mark_eV": -8.4, "upper_mark_eV": -7.2}, "Al 3p": {"electrons_per_atom": 2.5, "centre_eV": -4.23, "lower_mark_eV": -8.6, "upper_mark_eV": -0.9}}, "states_at_the_fermi_level_per_eV_per_atom": 0.3, "mean_states_per_eV_per_atom_in_ranges_from_the_fermi_level": {"−1.5 to 0 eV": 0.31, "−0.3 to 0 eV": 0.31, "0 to 0.3 eV": 0.28, "0 to 1.5 eV": 0.31}, "shares_at_the_fermi_level_percent": {"Al 3p": 28, "Ag 4d": 2, "Zn 3d": 1, "the rest": 69}, "states_at_the_fermi_level_per_eV_per_atom_of_its_element": {"Ag 4d": 0.04, "Zn 3d": 0.007, "Al 3p": 0.29}}, "ground_state": {"method": "r²SCAN", "program": "our DFT code", "energy_above_hull_meV_per_atom": 121, "magnetic_order": "none"}, "notes_on_the_results": {"notes": ["Within 1.5 eV of the Fermi level the density of states, per eV and atom and averaged over about 0.1 eV, is highest (0.39) at +1.10 eV. Within 1.5 eV of the Fermi level it is lowest (0.25) at +0.45 eV.", "The rest of the states lies in shells that aren't named, such as most elements' outer s, or in no orbital, as between the atoms. At the Fermi level it is so large that the named shells are a poor description. Most metals' empty p shells aren't projected on, so their neighbours' counts and shares take in part of that weight."]}, "run_times": {"this_property": ["Our DFT code, r²SCAN single point with density of states (7 atoms, 15×15×15 k-mesh, 27×27×27 k-mesh for the density of states): 64 s on 16 vCPUs (Intel Xeon)."]}}